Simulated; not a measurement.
{"formula": "AgBSe2", "space_group": "P-1", "property": "Seebeck coefficient against doping and temperature", "of": {"carriers": "holes"}, "method": {"name": "Boltzmann equation at a constant relaxation time, on r²SCAN's bands with spin–orbit coupling and without rVV10", "program": "The DFT code and BoltzTraP2 26.3.1", "known_error": "In our only tests with gaps over 1 eV in r²SCAN, on three oxides and TiCoSb, whose gaps reach 2.2 eV, it fell short of all 14 measured coefficients, typically by a third."}, "notes": ["Each mass is that of one parabolic band with as many holes and the same conductivity or Seebeck coefficient.", "The values without an axis are for grains of all orientations side by side. In so low a symmetry the axes are the conductivity's principal ones, which are found anew at each doping and temperature.", "While one sign of carrier conducts, the coefficient depends on how the relaxation time changes with energy, and not on its length. The second set of values has scattering in proportion to the density of states, which in doped crystals missed measurements by more, nearly always falling short, and sometimes had the wrong sign.", "The highest power factor is sought among the dopings of 10¹⁷ to 10²¹ per cm³ that give the coefficient the carriers' own sign, and leave the Fermi level within 0.5 eV of the gap.", "Doping only moves the Fermi level in the static crystal's bands, which is crude at 10²¹ per cm³. Phonon drag and polarons are left out, and whether the crystal can be so doped or so heated isn't calculated.", "The remaining notes are on the crystal's structure and ground state.", "r²SCAN+rVV10 puts Cu's and Ag's filled d levels too high, so such a compound's gap is typically 0.6 to 1.1 eV too narrow, and can close."], "caution": "Some of these results are doubtful; see the notes after them.", "values": {"net_doping_per_cm3": [1e+18, 1e+19, 1e+20, 1e+21], "seebeck_coefficient_microvolt_per_K": {"300 K": [514, 319, 148, 48], "600 K": [623, 426, 237, 87], "900 K": [659, 485, 291, 120]}, "seebeck_coefficient_with_scattering_by_density_of_states_microvolt_per_K": {"300 K": [444, 250, 88, 31], "600 K": [549, 352, 168, 55], "900 K": [544, 415, 225, 76]}, "seebeck_coefficient_by_axis_microvolt_per_K": {"best conducting": {"300 K": [512, 317, 146, 47], "600 K": [620, 423, 234, 81], "900 K": [669, 478, 284, 109]}, "second": {"300 K": [514, 320, 150, 59], "600 K": [627, 430, 241, 110], "900 K": [628, 499, 308, 153]}, "third": {"300 K": [531, 337, 166, 39], "600 K": [652, 455, 264, 93], "900 K": [635, 517, 322, 144]}}, "conductivity_over_relaxation_time_1e18_per_ohm_m_s": {"300 K": [0.04, 0.39, 3.6, 26], "600 K": [0.033, 0.32, 3.1, 24], "900 K": [0.029, 0.28, 2.7, 23]}, "conductivity_over_relaxation_time_by_axis_1e18_per_ohm_m_s": {"best conducting": {"300 K": [0.094, 0.93, 8.4, 59], "600 K": [0.075, 0.75, 7.1, 55], "900 K": [0.065, 0.64, 6.2, 50]}, "second": {"300 K": [0.019, 0.19, 1.7, 12], "600 K": [0.016, 0.16, 1.5, 13], "900 K": [0.015, 0.14, 1.4, 13]}, "third": {"300 K": [0.0068, 0.068, 0.66, 5.5], "600 K": [0.0067, 0.067, 0.66, 5.6], "900 K": [0.0071, 0.067, 0.66, 5.9]}}, "undoped_seebeck_coefficient_microvolt_per_K": {"600 K": -327, "900 K": -216}, "undoped_seebeck_coefficient_with_scattering_by_density_of_states_microvolt_per_K": {"600 K": -760, "900 K": -509}, "undoped_seebeck_coefficient_by_axis_microvolt_per_K": {"best conducting": {"600 K": -584, "900 K": -453}, "second": {"600 K": 93, "900 K": 200}, "third": {"600 K": -116, "900 K": -61}}, "undoped_conductivity_over_relaxation_time_1e18_per_ohm_m_s": {"600 K": 9.9e-05, "900 K": 0.007}, "undoped_conductivity_over_relaxation_time_by_axis_1e18_per_ohm_m_s": {"best conducting": {"600 K": 0.00017, "900 K": 0.013}, "second": {"600 K": 9.1e-05, "900 K": 0.0063}, "third": {"600 K": 3.1e-05, "900 K": 0.0023}}, "undoped_carriers_of_each_sign_per_cm3": {"600 K": 1000000000000000.0, "900 K": 8.6e+16}, "fermi_level_below_the_valence_band_top_eV": {"300 K": [-0.09, -0.03, 0.05, 0.22], "600 K": [-0.24, -0.12, 0.01, 0.21], "900 K": [-0.42, -0.24, -0.06, 0.19]}, "conductivity_mass_in_electron_masses": {"300 K": [0.71, 0.71, 0.79, 1.1], "600 K": [0.86, 0.87, 0.91, 1.2], "900 K": [1.0, 1.0, 1.0, 1.2]}, "seebeck_mass_in_electron_masses": {"300 K": [1.2, 1.2, 1.3, 1.6], "600 K": [1.4, 1.4, 1.4, 1.5], "900 K": [1.4, 1.4, 1.5, 1.5]}, "highest_power_factor_over_relaxation_time_1e10_W_per_m_K2_s": {"300 K": 8.0, "600 K": 22, "900 K": 35}, "doping_at_that_power_factor_per_cm3": {"300 K": 2e+20, "600 K": 4e+20, "900 K": 6e+20}, "seebeck_coefficient_at_that_power_factor_microvolt_per_K": {"300 K": 120, "600 K": 141, "900 K": 156}, "gap_of_these_bands_eV": 1.13}, "structure": {"cell": {"a": 4.411, "b": 7.189, "c": 7.056, "alpha": 59.59, "beta": 85.59, "gamma": 88.16}, "sites": [["Ag", "2i", 0.245, 0.1204, 0.5056], ["B", "2i", 0.1033, 0.5802, 0.6024], ["Se", "2i", 0.1013, 0.7085, 0.2771], ["Se", "2i", 0.2682, 0.6894, 0.7714]], "relaxed_in": "r²SCAN+rVV10", "starting_structure": "a calculated one from the Alexandria database"}, "ground_state": {"method": "r²SCAN+rVV10", "program": "dft", "energy_above_hull_meV_per_atom": 117, "magnetic_order": "none"}, "notes_on_the_results": {"notes": ["The undoped crystal's own electrons and holes change the coefficient by 10 μV/K or more up to 10¹⁸ per cm³ at 900 K, and the second set's often at heavier doping and lower temperature too. Those values hang on the gap, and on giving electrons and holes the same relaxation time. r²SCAN usually makes a gap too narrow. HSE06 gives these bands a gap of 1.67 eV.", "The bands have a gap of 1.13 eV, against a gap of 1.15 eV without spin–orbit coupling.", "Within 0.3 eV of their top, the valence bands have maxima at Γ (one valley).", "The sums count the calculated bands' states within 1.2 eV of the band edges, with BoltzTraP2's limit on the Fermi function's argument (fd._FD_XMAX) set to 60. For the second set, our script finds the mean squared velocity at each energy in bins of 0.005 meV, on up to eight randomly shifted k-meshes.", "BoltzTraP2 interpolated the bands from 594 k-points that symmetry leaves distinct, and misses further points near the edges by about 1 meV. As a check, the sums were repeated with those further points in the interpolation, with other random shifts. That changes the given tables of Seebeck coefficients and conductivities by 1% or less, with a coefficient's size taken as at least 86 μV/K and at most 500.", "The undoped values hang on the gap, and the coefficient above all on the assumption that electrons and holes have the same relaxation time. At 600 and 900 K they hold only for a perfect crystal, since a real one's defects can outnumber so few carriers. At 300 K so few carriers cross the gap that they aren't given.", "The remaining notes are on the crystal's structure and ground state.", "Another structure of this formula, one built by analogy with a form of CuBSe₂, in space group I-42d, lies 71 meV per atom below the crystal."]}, "run_times": {"this_property": ["r²SCAN single point (8 atoms, 60 k-points): 9 s on 4 vCPUs (AMD EPYC).", "r²SCAN single point (8 atoms, 210 k-points): 9 s on 16 vCPUs (AMD EPYC).", "r²SCAN single point with band energies (8 atoms, 60 k-points, bands at 178 k-points): 8 s on 16 vCPUs (AMD EPYC).", "r²SCAN single point with band energies (8 atoms, 60 k-points, bands at 22 k-points): 10 s on 4 vCPUs (AMD EPYC).", "r²SCAN+SOC single point with band energies, 3 runs (8 atoms, 60 k-points): from 29 s (bands at 106 k-points) to 53 s (bands at 261 k-points) on 16 vCPUs (Intel Xeon), summing to 2.2 min.", "BoltzTraP2, band interpolation and Boltzmann transport, 2 runs (8 atoms, 5 bands): 14 s (594 irreducible k-points) and 15 s (630 irreducible k-points) on 4 vCPUs (AMD EPYC).", "BoltzTraP2, band interpolation and search for valleys (8 atoms, 5 bands, 594 irreducible k-points): 5 s on 4 vCPUs (AMD EPYC).", "Together these used 44 vCPU-minutes."]}}